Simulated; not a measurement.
{"step": "SiBr* + H* → HBr* + Si*", "face": "W(110)", "about": "Part of a network of reactions for the thermal atomic layer deposition of W on itself. The slab was cut from the crystal at rev-vdW-DF2's lattice (a = 3.172 Å), and is 6.7 Å thick, with its lowest 50% of atoms held. In rev-vdW-DF2's tests of this slab with Cl, CO and an adatom, a finer k-mesh than the energies' moved an energy of adsorption by up to 0.04 eV (2.1%), a wider cell (where the site was the same) by 0.010 eV (0.5%), and more held layers by 0.02 eV (0.8%), where the percentages are of those energies' mean size.", "method": "Plane-wave PAW DFT in our DFT code. rev-vdW-DF2 made the structures and vibrations, from starts that learned potentials proposed, and r²SCAN+rVV10, optB88-vdW and RPBE are single points on those structures. optB88-vdW is close kin to rev-vdW-DF2, so their agreement shows little, and RPBE has no dispersion, so it binds large fragments too weakly. A star marks what is adsorbed. Each fragment is alone in its cell on a clean face, where a film that grows is crowded and rough. Energies are electronic, with no zero-point energy unless they say so. The slab is W64, with its lowest 32 atoms held, in a cell of 1.14 nm² by 25 Å, with a dipole correction. Its k-mesh is 3×3 for structures and 3×3 for energies, which are extrapolated from a Gaussian smearing of 0.2 eV. Each energy had a search for lower electronic states. rev-vdW-DF2's also tested for a magnet, and the other methods have spin only where it found one. Wavenumbers are with the slab held still, so by the reduced mass the stretch of a bond to one of its atoms is too low, by up to about half where that atom is much the lighter. Reactants and products are each at their lowest found, and apart, from runs that aren't among those timed here. Atoms count as bonded within 1.22 times the sum of their covalent radii plus 0.1 Å, and hollows of different stacking aren't told apart.", "search": "The learned potential PET-MAD began 54 scans and 120 guesses with the bonds half made, and refined the lowest, which it also tried at 72 other places. Another learned potential climbed from 32 copies of the lowest tops. DFT tried 1 of the lowest paths, and a lower one may exist. Moves between sites and conformers are taken to be faster than the step. One calculator jumped between all these structures, which is the likely cause of any warning on its trajectory's energy. This is a second and harder search, whose top is given in place of the first one's.", "known_errors": ["Against 15 barriers of small molecules on Ru, Rh, Ir and NiAl, derived from measurements (three are those of functionals that match molecular beams, one of them RPBE), the mean absolute error was 0.41 eV (46% of the mean size) in rev-vdW-DF2, 0.50 (55%) in r²SCAN+rVV10, 0.35 (39%) in optB88-vdW and 0.16 (18%) in RPBE. On average rev-vdW-DF2 put the 7 from the gas 0.56 eV (77%) too low, the 5 splittings on the surface 0.29 eV (31%) too low and the 3 recombinations 0.28 eV (22%) too high. In rev-vdW-DF2, 29 differences between them of over 0.2 eV (0.87 on average) were 58% off, and 86% had the right sign. So rev-vdW-DF2 missed our pass mark (0.2 eV and 25%, with differences under 50% off and 85% right in sign). RPBE met it. Trends between faces are barely tested. No measured case had a halogen, a precursor or a large ligand, or was on Mo or a silicide.", "A random 162 steps were searched again on PET-MAD alone, about three times as hard and from another seed. In rev-vdW-DF2 its top was over 0.1 eV lower (about 14% of a typical barrier) in 24, and that much higher in 11. Only 10 of the lower ones were converged saddles that lead to the products, and those were at most 0.5 eV lower.", "As a test of the program alone, VASP made r²SCAN+rVV10 single points on the same structures for 1099 steps of smaller fragments without spin. Its barriers differed from our DFT code's by a mean 0.004 eV (0.6% of their mean size), and by at most 0.03."], "outcome": "On the lowest proposed path DFT couldn't converge this step's saddle, so the barrier is only an estimate, which may be too high or too low. The top is no stationary point: DFT relaxed it with its reacting coordinates held where PET-MAD's path was highest, and with springs on any other bond within the adsorbate that was about to part. Its distances from the slab were held too, as a first relaxation slid away from that point or was otherwise unsound. ", "reaction_energy_eV": {"rev-vdW-DF2": 1.63, "r²SCAN+rVV10": 1.83, "optB88-vdW": 1.62, "RPBE": 1.83, "range": "0.21 eV, 12% of their mean size (0.21 eV without RPBE)", "signs": "agree"}, "in_rev-vdW-DF2": {"apart": {"SiBr*": "Si to 4 W", "H*": "H to 3 W", "HBr*": "Br to 1 W", "Si*": "Si to 4 W"}, "at_the_top": {"bonds_to_the_slab_Å": {"Si1–W(s)": [2.41, 2.42, 2.79, 2.8]}, "own_bonds_Å": {"Si1–Br2": 2.72, "Br2–H3": 1.6}, "bader_charge_e": -0.29, "bader_charges_e": {"Si1": -0.13, "Br2": -0.25, "H3": 0.09}, "work_function_eV": {"clean": 5.02, "with_it": 4.97}, "d_band_centre_of_the_bonded_atoms_when_clean_eV": 0.0, "largest_move_of_a_slab_atom_Å": 0.08, "wavenumbers_cm-1": "600i 21i 17 103 112 298 314 378 1105", "structure_Å": "Si1 0.00 0.00 1.76; Br2 -0.65 -1.12 4.15; H3 -0.95 -1.50 2.62; W(s) -0.95 -1.35 0.00; W(s) -1.80 1.29 0.07; W(s) 1.83 -1.27 0.06; W(s) 0.97 1.36 0.01"}}, "run_times": ["a search for a fragment's poses with the learned potential PET-MAD (66 atoms): 189 s on 16 vCPUs (AMD EPYC).", "a search for a step's saddles with the learned potential PET-MAD (67 atoms): 1,076 s on 16 vCPUs (Intel Xeon).", "rev-vdW-DF2 search for a saddle and its ends in our DFT code, with the learned potential PET-MAD choosing the steps, 2 runs (67 atoms): 1,900 to 10,392 s each on 16 vCPUs (AMD EPYC, Intel Xeon).", "rev-vdW-DF2 relaxation of a slab in our DFT code (64 atoms): 78 s on 16 vCPUs (Intel Xeon).", "rev-vdW-DF2 single point on a slab in our DFT code, with a search for lower electronic states, 3 runs (64 to 67 atoms): 122 to 414 s each on 16 vCPUs (AMD EPYC, Intel Xeon).", "r²SCAN+rVV10 single point on a slab in our DFT code, with a search for lower electronic states, 2 runs (64 to 67 atoms): 141 to 151 s each on 16 vCPUs (AMD EPYC).", "optB88-vdW single point on a slab in our DFT code, with a search for lower electronic states, 2 runs (64 to 67 atoms): 45 to 195 s each on 16 vCPUs (AMD EPYC, Intel Xeon).", "RPBE single point on a slab in our DFT code, with a search for lower electronic states, 2 runs (64 to 67 atoms): 29 to 65 s each on 16 vCPUs (AMD EPYC, Intel Xeon).", "searches for saddles and their ends with a learned potential, and not DFT (67 atoms): 30 s on one shared H100.", "rev-vdW-DF2 relaxation of a held top in our DFT code, with the learned potential PET-MAD choosing the steps (67 atoms): 114 s on 16 vCPUs (AMD EPYC).", "rev-vdW-DF2 force constants of an adsorbate by finite differences in our DFT code (67 atoms): 633 s on 16 vCPUs (Intel Xeon)."]}